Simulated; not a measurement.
{"material": "Hf0.75Zr0.25O2 with uncompensated vacancies on 1.56% of the O sites, stress-free", "wanted": "its permittivity, stiffness and piezoelectric constants", "series": ["Hf0.75Zr0.25O2 with n uncompensated anion vacancies, in a cell of 32 formula units, stress-free: the number n changes", "Fluorite oxides with 1 uncompensated anion vacancy, in a cell of 32 formula units, stress-free: the host changes"], "method": "Plane-wave PAW DFT in our DFT code, at 0 K, in a neutral periodic cell of 32 formula units, Hf24Zr8O63, with a smooth cutoff centred at 570 eV (510 in HSE06). Structures were searched with the learned potential PET-MAD, and relaxed on the forces of r²SCAN+rVV10. The cations are in one fixed quasi-random arrangement. Vacancies and guest anions are on the lowest sites that a search of each stress-free phase found. The search for the tetragonal phase leans against forms in which Hf and Zr lose their eighth bond, so such a form can lie lower. The cell's edges are relaxed and its angles held, but for the monoclinic one. Values in r²SCAN, PBEsol, LDA and HSE06 are each relaxed again in that functional, on its own lattice. Gaps are between the last filled and the first empty level on four k-points that include Γ, after a search for lower electronic states. Optical permittivities and Born charges are by perturbation theory, on k-points that our DFT code refines. The ions' harmonic response, the stiffness and the Berry phases are by finite differences on the k-point (¼, ¼, ¼), and in HSE06 on those four points.", "definitions": "Permittivities are relative and at fixed strain, stiffnesses are at fixed field, and piezoelectric constants are the proper ones. All are those of one domain, with no part from moving walls, hopping defects or a change of phase. Axes 1, 2 and 3 are x, y and z, which lie along or near each cell's a, b and c. In the polar phase a is the long axis, and c points along the polarisation as counted from the fluorite structure. The tetragonal phase has a cell like the fluorite's, and its fourfold axis is that of its largest shift, which is usually a. d33f is along c, with the plane across it clamped. A mean is a third of the trace. The effective polar frequency is that at which one vibration with all the Born charges' strength would give the ions' part of the permittivity. The shifts are means along axis 3, for a field or a strain along it, and linearity is tested only there. Coordinations are Hoppe's effective ones.", "known_errors": ["Mean errors of r²SCAN+rVV10 against measurements at room temperature, with marks that were set beforehand: monoclinic and polar fluorites' static permittivity, 17% on 4 values (mark 25%); bulk yttria-stabilised zirconia's static permittivity, 21% on 4 values (mark 20%) and 44% on 1 change with doping, which misses; doped tetragonal and cubic films' static permittivity, 41% on 6 values (mark 25%), which misses; yttria-stabilised zirconia's optical permittivity, 9% on 1 value (mark 10%).", "For HfO2 and its alloys alone, the sizes were off by these amounts: static permittivity −31 to +145% (8 values).", "For ZrO2 and its alloys alone, the sizes were off by these amounts: static permittivity −11 to +27% (6 values); optical permittivity +9% (1 value).", "Laboratories differ by up to about half on these permittivities. Stiffnesses, piezoelectric constants, strained films and uncompensated vacancies weren't checked against measurements.", "Against denser k-meshes, in one or two doped cells, the semilocal permittivities, stiffnesses and e33 moved by 0.2% at most, and the shears' e by under 2%, but the one k-point splits tetragonal HfO2's two equal principal values by up to 6%.", "In 16 polar cells VASP, along our DFT code's patterns of shifts, differed on average by 2.9% in the ions' part of ε33, 3.7% in e33 and 0.6% in C33.", "In 3 doped hafnias, the standard deviation between two or three quasi-random arrangements was 0 to 2% in the monoclinic phase's mean static permittivity, 1 to 5% in the polar one's, 18 to 39% in the tetragonal one's and 7 to 43% in e33.", "In 5 doped zirconias, the standard deviation between two or three quasi-random arrangements was 0 to 1% in the monoclinic phase's mean static permittivity, 1 to 10% in the polar one's, 2 to 7% in the tetragonal one's and 3 to 32% in e33."], "doubts": ["Some of these results are doubtful; see the notes after them."], "phases": {"polar orthorhombic (Pca2₁)": {"mean_static_permittivity": {"r²SCAN+rVV10": 21.9, "r²SCAN": 22.6, "PBEsol": 23.3, "LDA": 22.0, "HSE06": 21.7}, "static_permittivity_11_22_33": {"r²SCAN+rVV10": [19.4, 23.7, 22.7], "r²SCAN": [19.9, 24.6, 23.4], "PBEsol": [20.7, 25.6, 23.5], "LDA": [19.7, 24.2, 22.1], "HSE06": [19.0, 23.4, 22.6]}, "mean_optical_permittivity": {"r²SCAN+rVV10": 5.0, "r²SCAN": 4.97, "PBEsol": 5.45, "LDA": 5.47, "HSE06": 4.65}, "e33_C_per_m2": {"r²SCAN+rVV10": -1.62, "r²SCAN": -1.47, "PBEsol": -1.54, "LDA": -1.71, "HSE06": -1.45}, "e31_C_per_m2": {"r²SCAN+rVV10": -1.52, "r²SCAN": -1.75, "PBEsol": -1.46, "LDA": -1.19, "HSE06": -1.79}, "e32_C_per_m2": {"r²SCAN+rVV10": -1.54, "r²SCAN": -1.53, "PBEsol": -1.47, "LDA": -1.43, "HSE06": -1.47}, "e15_C_per_m2": {"r²SCAN+rVV10": -0.22, "r²SCAN": -0.27, "PBEsol": -0.22, "LDA": -0.16, "HSE06": -0.29}, "e24_C_per_m2": {"r²SCAN+rVV10": 0.66, "r²SCAN": 0.65, "PBEsol": 0.71, "LDA": 0.73, "HSE06": 0.56}, "d33_pm_per_V": {"r²SCAN+rVV10": -2.9, "r²SCAN": -2.3, "PBEsol": -2.8, "LDA": -3.5, "HSE06": -2.2}, "d31_pm_per_V": {"r²SCAN+rVV10": -2.2, "r²SCAN": -3.3, "PBEsol": -2.1, "LDA": -0.9, "HSE06": -3.5}, "d32_pm_per_V": {"r²SCAN+rVV10": -2.0, "r²SCAN": -1.9, "PBEsol": -2.1, "LDA": -2.0, "HSE06": -1.7}, "d15_pm_per_V": {"r²SCAN+rVV10": -2.3, "r²SCAN": -3.0, "PBEsol": -2.4, "LDA": -1.6, "HSE06": -3.2}, "d24_pm_per_V": {"r²SCAN+rVV10": 6.9, "r²SCAN": 7.0, "PBEsol": 8.0, "LDA": 7.8, "HSE06": 5.8}, "d33f_pm_per_V": {"r²SCAN+rVV10": -4.25, "r²SCAN": -3.81, "PBEsol": -4.21, "LDA": -4.56, "HSE06": -3.66}, "C11_C22_C33_GPa": {"r²SCAN+rVV10": [398, 403, 382], "r²SCAN": [377, 402, 387], "PBEsol": [382, 385, 366], "LDA": [418, 404, 376], "HSE06": [373, 411, 396]}, "C23_C13_C12_GPa": {"r²SCAN+rVV10": [129, 117, 156], "r²SCAN": [128, 109, 146], "PBEsol": [126, 116, 152], "LDA": [135, 132, 171], "HSE06": [130, 106, 143]}, "C44_C55_C66_GPa": {"r²SCAN+rVV10": [95, 97, 138], "r²SCAN": [94, 90, 132], "PBEsol": [88, 90, 130], "LDA": [93, 99, 141], "HSE06": [97, 89, 132]}, "Hill_bulk_and_shear_moduli_GPa": {"r²SCAN+rVV10": [220, 116], "r²SCAN": [214, 114], "PBEsol": [213, 109], "LDA": [230, 116], "HSE06": [215, 115]}, "gap_eV": {"r²SCAN+rVV10": 1.78, "r²SCAN": 1.76, "PBEsol": 1.44, "LDA": 1.41, "HSE06": 2.41}, "lattice_constants_A": {"r²SCAN+rVV10": [5.241, 5.029, 5.045], "r²SCAN": [5.255, 5.041, 5.061], "PBEsol": [5.235, 5.026, 5.04], "LDA": [5.19, 4.987, 4.996], "HSE06": [5.25, 5.04, 5.06]}, "what_explains_them_in_r²SCAN+rVV10": {"volume_per_cation_site_A3": 33.24, "density_g_per_cm3": 9.401, "by_element": {"Hf": {"coordination": 6.7, "bond_A": 2.131, "bader_charge_e": 2.73, "mean_born_charge_e": 5.26, "shift_against_O_pm_per_MV_per_cm": 0.7, "shift_against_O_pm_per_percent_of_strain": -1.16}, "Zr": {"coordination": 6.4, "bond_A": 2.144, "bader_charge_e": 2.55, "mean_born_charge_e": 5.05, "shift_against_O_pm_per_MV_per_cm": 0.75, "shift_against_O_pm_per_percent_of_strain": -1.17}, "O": {"coordination": 3.4, "bond_A": 2.132, "bader_charge_e": -1.36, "mean_born_charge_e": -2.64}}, "largest_shear_stress_that_the_held_shape_leaves_GPa": 0.3, "anions'_mean_polar_shift_A": 0.294, "vacancies'_and_guest_anions'_sites": [{"what": "anion vacancy", "bonded_sites": ["Hf", "Zr", "Zr", "Zr"]}], "effective_polar_frequency_per_cm": 313, "ions'_part_of_the_permittivity_33": {"linear": 17.8, "between fields of ±1 MV/cm": 17.8}, "with_the_ions_clamped": {"e33_C_per_m2": 0.64, "C33_GPa": 438}, "ions'_part_of_e33_C_per_m2": {"linear": -2.26, "between strains of ±0.5%": -2.26}}}, "tetragonal (P4₂/nmc)": {"mean_static_permittivity": {"r²SCAN+rVV10": 68.8, "r²SCAN": 96.6, "PBEsol": 74.3, "LDA": 52.0, "HSE06": 70.7}, "static_permittivity's_principal_values": {"r²SCAN+rVV10": [17.4, 92.6, 96.3], "r²SCAN": [17.3, 134.5, 137.9], "PBEsol": [18.6, 101.1, 103.3], "LDA": [18.8, 67.5, 69.7], "HSE06": [17.6, 94.9, 99.7]}, "mean_optical_permittivity": {"r²SCAN+rVV10": 5.02, "r²SCAN": 4.99, "PBEsol": 5.48, "LDA": 5.53, "HSE06": 4.69}, "Hill_bulk_and_shear_moduli_GPa": {"r²SCAN+rVV10": [205, 72]}, "gap_eV": {"r²SCAN+rVV10": 1.64, "r²SCAN": 1.66, "PBEsol": 1.31, "LDA": 1.23, "HSE06": 2.33}, "lattice_constants_A": {"r²SCAN+rVV10": [5.177, 5.053, 5.053], "r²SCAN": [5.203, 5.064, 5.064], "PBEsol": [5.166, 5.049, 5.049], "LDA": [5.101, 5.008, 5.008], "HSE06": [5.185, 5.06, 5.06]}, "share_of_Hf_and_Zr_with_eight_bonds_of_those_that_vacancies_allow": {"r²SCAN+rVV10": 1.0, "r²SCAN": 1.0, "PBEsol": 1.0, "LDA": 1.0, "HSE06": 1.0}, "what_explains_them_in_r²SCAN+rVV10": {"volume_per_cation_site_A3": 33.04, "density_g_per_cm3": 9.456, "by_element": {"Hf": {"coordination": 6.6, "bond_A": 2.138, "bader_charge_e": 2.74, "mean_born_charge_e": 5.34, "shift_against_O_pm_per_MV_per_cm": 3.66}, "Zr": {"coordination": 6.5, "bond_A": 2.158, "bader_charge_e": 2.56, "mean_born_charge_e": 5.09, "shift_against_O_pm_per_MV_per_cm": 3.29}, "O": {"coordination": 3.3, "bond_A": 2.143, "bader_charge_e": -1.37, "mean_born_charge_e": -2.68}}, "anions'_mean_tetragonal_shift_along_a_b_c_A": [0.26, 0.0, 0.0], "vacancies'_and_guest_anions'_sites": [{"what": "anion vacancy", "bonded_sites": ["Hf", "Zr", "Zr", "Zr"]}], "effective_polar_frequency_per_cm": 162, "ions'_part_of_the_permittivity_33": {"linear": 89.9, "between fields of ±1 MV/cm": 88.0}}}, "monoclinic (P2₁/c)": {"mean_static_permittivity": {"r²SCAN+rVV10": 17.9, "r²SCAN": 18.2, "PBEsol": 18.8, "LDA": 18.0, "HSE06": 17.4}, "static_permittivity's_principal_values": {"r²SCAN+rVV10": [14.5, 18.6, 20.5], "r²SCAN": [14.9, 18.8, 20.8], "PBEsol": [15.3, 19.4, 21.7], "LDA": [14.5, 18.6, 20.8], "HSE06": [14.6, 17.8, 19.8]}, "mean_optical_permittivity": {"r²SCAN+rVV10": 4.82, "r²SCAN": 4.78, "PBEsol": 5.22, "LDA": 5.26, "HSE06": 4.47}, "Hill_bulk_and_shear_moduli_GPa": {"r²SCAN+rVV10": [176, 100]}, "gap_eV": {"r²SCAN+rVV10": 1.79, "r²SCAN": 1.77, "PBEsol": 1.39, "LDA": 1.32, "HSE06": 2.43}, "lattice_constants_A": {"r²SCAN+rVV10": [5.255, 5.097, 5.199], "r²SCAN": [5.297, 5.123, 5.194], "PBEsol": [5.269, 5.102, 5.188], "LDA": [5.21, 5.055, 5.155], "HSE06": [5.303, 5.133, 5.18]}, "what_explains_them_in_r²SCAN+rVV10": {"angles_deg": [90.0, 90.0, 99.2], "volume_per_cation_site_A3": 34.37, "density_g_per_cm3": 9.092, "by_element": {"Hf": {"coordination": 6.7, "bond_A": 2.126, "bader_charge_e": 2.72, "mean_born_charge_e": 5.2, "shift_against_O_pm_per_MV_per_cm": 0.5}, "Zr": {"coordination": 6.4, "bond_A": 2.135, "bader_charge_e": 2.54, "mean_born_charge_e": 4.95, "shift_against_O_pm_per_MV_per_cm": 0.5}, "O": {"coordination": 3.4, "bond_A": 2.129, "bader_charge_e": -1.36, "mean_born_charge_e": -2.61}}, "vacancies'_and_guest_anions'_sites": [{"what": "anion vacancy", "bonded_sites": ["Hf", "Zr", "Zr", "Zr"]}], "effective_polar_frequency_per_cm": 350, "ions'_part_of_the_permittivity_33": {"linear": 13.7, "between fields of ±1 MV/cm": 13.7}}}}, "changes": {"from": "Hf0.75Zr0.25O2, stress-free", "the polar phase's mean static permittivity": {"r²SCAN+rVV10": 0.0, "r²SCAN": 0.0, "PBEsol": 0.1, "LDA": 0.1, "HSE06": 0.0, "methods_agree_on_the_sign": "too close to tell"}, "the polar phase's e33, in C/m²": {"r²SCAN+rVV10": -0.16, "r²SCAN": -0.15, "PBEsol": -0.15, "LDA": -0.17, "HSE06": -0.13, "methods_agree_on_the_sign": "yes"}, "the polar phase's d33 with its plane clamped, in pm/V": {"r²SCAN+rVV10": -0.61, "r²SCAN": -0.53, "PBEsol": -0.6, "LDA": -0.67, "HSE06": -0.45, "methods_agree_on_the_sign": "yes"}, "the tetragonal phase's mean static permittivity": {"r²SCAN+rVV10": -0.1, "r²SCAN": 0.3, "PBEsol": 1.4, "LDA": 1.4, "HSE06": -0.4, "methods_agree_on_the_sign": "too close to tell"}, "the monoclinic phase's mean static permittivity": {"r²SCAN+rVV10": 0.0, "r²SCAN": 0.0, "PBEsol": 0.0, "LDA": 0.0, "HSE06": -0.1, "methods_agree_on_the_sign": "too close to tell"}}, "r²SCAN+rVV10_structure_of_the_polar_phase": {"cell_A": [[10.482, 0.0, 0.0], [0.0, 10.058, 0.0], [0.0, 0.0, 10.089]], "fractional_positions": {"Hf": "0.9835 0.9909 0.0016; 0.9839 0.9896 0.4989; 0.0162 0.7582 0.2498; 0.9829 0.4906 0.5011; 0.0190 0.2555 0.7464; 0.7661 0.9908 0.2506; 0.7328 0.7603 0.0013; 0.7339 0.7573 0.5001; 0.7662 0.4924 0.2500; 0.7333 0.2591 0.5008; 0.4833 0.9922 0.0005; 0.5166 0.7593 0.7504; 0.5157 0.7585 0.2498; 0.4831 0.4919 0.0005; 0.4846 0.4908 0.4995; 0.5156 0.2596 0.7500; 0.5168 0.2590 0.2489; 0.2670 0.9903 0.7495; 0.2666 0.9910 0.2498; 0.2339 0.7601 0.0011; 0.2340 0.7584 0.4990; 0.2665 0.4909 0.2499; 0.2332 0.2580 0.9994; 0.2349 0.2587 0.4988", "Zr": "0.0155 0.7584 0.7507; 0.9834 0.4927 0.9988; 0.0168 0.2580 0.2498; 0.7653 0.9926 0.7501; 0.7631 0.4912 0.7540; 0.7360 0.2606 0.9997; 0.4846 0.9913 0.4998; 0.2656 0.4921 0.7491", "O": "0.8674 0.8559 0.8761; 0.8833 0.8552 0.6244; 0.8673 0.8535 0.3751; 0.8825 0.8553 0.1259; 0.9343 0.5855 0.8161; 0.8176 0.5887 0.5645; 0.9357 0.5872 0.3168; 0.8148 0.5919 0.0707; 0.8820 0.3537 0.6312; 0.8668 0.3547 0.3754; 0.8828 0.3539 0.1183; 0.9328 0.0940 0.8234; 0.8171 0.0891 0.5664; 0.9350 0.0871 0.3176; 0.8155 0.0881 0.0695; 0.6163 0.8973 0.8757; 0.6334 0.8933 0.6251; 0.6177 0.8933 0.3745; 0.6321 0.8960 0.1255; 0.6847 0.6649 0.8200; 0.5665 0.6599 0.5694; 0.6838 0.6600 0.3184; 0.5649 0.6620 0.0682; 0.6158 0.3957 0.8753; 0.6314 0.3942 0.6239; 0.6175 0.3946 0.3746; 0.6326 0.3968 0.1254; 0.6873 0.1662 0.8140; 0.5664 0.1607 0.5690; 0.6841 0.1605 0.3188; 0.5645 0.1624 0.0664; 0.3671 0.8549 0.8749; 0.3827 0.8537 0.6247; 0.3669 0.8542 0.3740; 0.3826 0.8551 0.1249; 0.4354 0.5893 0.8183; 0.3169 0.5888 0.5668; 0.4348 0.5885 0.3178; 0.3153 0.5896 0.0682; 0.3658 0.3555 0.8747; 0.3835 0.3540 0.6238; 0.3678 0.3543 0.3741; 0.3831 0.3550 0.1243; 0.4356 0.0889 0.8176; 0.3155 0.0889 0.5680; 0.4345 0.0889 0.3161; 0.3153 0.0889 0.0678; 0.1175 0.8965 0.8751; 0.1335 0.8946 0.6245; 0.1174 0.8944 0.3748; 0.1328 0.8963 0.1256; 0.1842 0.6602 0.8208; 0.0677 0.6593 0.5677; 0.1848 0.6612 0.3167; 0.0645 0.6656 0.0668; 0.1111 0.3895 0.8741; 0.1333 0.3938 0.6233; 0.1180 0.3956 0.3749; 0.1348 0.3949 0.1244; 0.1864 0.1598 0.8169; 0.0662 0.1600 0.5659; 0.1851 0.1606 0.3184; 0.0670 0.1600 0.0682"}}, "notes_on_the_results": {"doubts": ["The methods disagree widely on the tetragonal phase's mean static permittivity: from 52.0 to 96.6."]}, "run_times": ["one phase's search with PET-MAD, and its r²SCAN+rVV10 relaxations in our DFT code, 3 runs (96 atoms): 67 to 107 s each on 4 vCPUs (AMD EPYC).", "r²SCAN+rVV10 single points in our DFT code with a vacancy on each distinct site, and relaxations with steps from PET-MAD, 3 runs (95 atoms): 2,619 to 3,054 s each on 4 vCPUs (AMD EPYC).", "r²SCAN+rVV10 relaxations and responses to fields and strains, for 3 phases, in our DFT code (95 atoms): 280 s on one H200.", "the phases relaxed again in r²SCAN, in our DFT code, with steps from PET-MAD (95 atoms): 348 s on 8 vCPUs (AMD EPYC).", "r²SCAN relaxations and responses to fields and strains, for 3 phases, in our DFT code (95 atoms): 142 s on one H200.", "the phases relaxed again in PBEsol, in our DFT code, with steps from PET-MAD (95 atoms): 183 s on 8 vCPUs (AMD EPYC).", "PBEsol relaxations and responses to fields and strains, for 3 phases, in our DFT code (95 atoms): 131 s on one H200.", "the phases relaxed again in LDA, in our DFT code, with steps from PET-MAD (95 atoms): 222 s on 8 vCPUs (AMD EPYC).", "LDA relaxations and responses to fields and strains, for 3 phases, in our DFT code (95 atoms): 105 s on one H200.", "HSE06 relaxations and responses to fields and strains, for 3 phases, in our DFT code (95 atoms): 493 s on one H200."]}